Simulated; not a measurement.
{"formula": "W2(PO4)3", "space_group": "P2_1/c", "property": "refractive index and optical absorption", "method": {"name": "r²SCAN+U by independent particles, moved to HSE06's gap, without excitons, local fields, phonons or spin–orbit coupling", "program": "dft", "known_error": "We have no test on magnets, and in our tests on 54 other crystals with direct gaps over 1.2 eV, it missed the refractive index measured below the gap by 3% on average."}, "notes": ["In a magnet one shift for all transitions is crude, and those within an ion's own shell, which colour many such crystals, are missing. If p, d or f levels of W form a band edge, spin–orbit coupling mixes them, which can brighten a weak or forbidden transition, though not one that parity forbids, and can shrink the spread between polarisations.", "Spin–orbit coupling, which is left out, may change the gap and this spectrum.", "The onsets share the error of HSE06's gap. In our one test on a magnet of a 4d or 5d metal HSE06's gap was about 2 eV wider than the measured one, and in 44 magnetic insulators of 3d metals it missed by 0.7 eV on average.", "Coordinates of k are in the reciprocal axes of the conventional cell.", "The remaining notes are on the crystal's structure and ground state.", "The gap in r²SCAN+U may be too narrow, but a U on Mo or W can also open a gap in a crystal that is really a metal.", "The magnetic orders were compared without spin–orbit coupling, which is strong on W, and can change which is lowest.", "r²SCAN+U can choose the wrong magnetic order, or give one to a crystal that really has none."], "caution": "Some of these results are doubtful; see the notes after them.", "structure": {"cell": {"a": 8.554, "b": 8.767, "c": 14.642, "beta": 125.19}, "sites": [["W", "4e", 0.1285, 0.0353, 0.3793], ["W", "4e", 0.3681, 0.0379, 0.1202], ["P", "4e", 0.039, 0.7497, 0.507], ["P", "4e", 0.2495, 0.1163, 0.8537], ["P", "4e", 0.4622, 0.6145, 0.8563], ["O", "4e", 0.0218, 0.6896, 0.0989], ["O", "4e", 0.0212, 0.6315, 0.9281], ["O", "4e", 0.0776, 0.0114, 0.7797], ["O", "4e", 0.134, 0.1378, 0.0656], ["O", "4e", 0.2091, 0.2169, 0.3244], ["O", "4e", 0.2212, 0.6564, 0.5596], ["O", "4e", 0.3033, 0.6154, 0.8744], ["O", "4e", 0.3316, 0.085, 0.9757], ["O", "4e", 0.3454, 0.0704, 0.5388], ["O", "4e", 0.4064, 0.0685, 0.8361], ["O", "4e", 0.4136, 0.0028, 0.2653], ["O", "4e", 0.4799, 0.728, 0.3166]], "relaxed_in": "r²SCAN+U (U = 3 eV on W)", "starting_structure": "a calculated one from the Alexandria database"}, "values": {"refractive_index_at_long_wavelengths": 1.91, "electronic_permittivity": 3.63, "refractive_index_at_589_nm": 1.96, "refractive_index_at_589_nm_by_polarisation": {"along a": 1.92, "along b": 1.95, "perpendicular to the ab plane": 2.0}, "birefringence_at_long_wavelengths": 0.068, "birefringence_at_589_nm": 0.079, "abbe_number": null, "onset_of_direct_absorption_at_1_per_μm_eV": 1.45, "onset_above_band_gap_eV": 0.06, "onset_of_direct_absorption_at_10_per_μm_eV": 3.91, "direct_absorption_at_589_nm_per_μm": 2.0, "efficiency_of_an_ideal_solar_cell_0.5_μm_thick_by_direct_absorption_percent": 24.5}, "ground_state": {"method": "r²SCAN+U", "program": "dft", "energy_above_hull_meV_per_atom": 2, "magnetic_order": "antiferromagnetic"}, "notes_on_the_results": {"notes": ["Every transition is moved down by 0.18 eV, which makes the least direct gap 1.41 eV, as in HSE06. That is also its band gap, to within 0.02 eV.", "The transition across r²SCAN+U's least direct gap, at the zone-boundary point k = (0.5, 0, −0.5), is forbidden or nearly so: its Kane energy 2|p|²/m is under 0.01 eV. The first transition at that point whose mean Kane energy is 1 eV or more lies 2.74 eV higher.", "Some polarisation reaches 1 per μm at 1.44 eV, and at 1.60 eV all of them do, a spread of 0.16 eV. The first polarisation lies along b and the last nearly perpendicular to the ab plane, 90° apart. In between, the strongest absorption falls back to 1.0 per μm, at 1.54 eV.", "Up to 8 eV, the mean ε₂, smoothed by 0.1 eV, has peaks of 0.70 at 1.7 eV, 0.44 at 2.3 eV and 2.4 at 4.3 eV.", "Light of 589 nm lies above the direct gap, so the index there is the real part of a complex one, which we haven't tested and which can change fast with the wavelength. The mean index rises by 0.0461 from 656 to 486 nm, for an Abbe number of 20.7, which doesn't count, since the crystal absorbs at or near those wavelengths.", "Sunlight (AM1.5G) offers 33.2 mA/cm² above the band gap of 1.39 eV, of which a film 500 nm thick on a mirror, with no reflection at its front, absorbs 24.5. With only the radiative loss of a perfect absorber with that gap, a film's efficiency would be 24.5%.", "HSE06 can hold up moments and open a false gap in a compound of a 4d or 5d metal that is really a metal, as many ruthenates and molybdates are."]}, "run_times": {"this_property": ["HSE06 single point with band energies, 2 runs (68 atoms, 8 k-points, bands at 4 k-points, spin-polarised): 1.8 to 4.5 min each on 32 vCPUs.", "PBEsol+U single point, 2 runs (68 atoms, 4 k-points, spin-polarised): 41 to 49 s each on 4 vCPUs (Intel Xeon).", "PBEsol+U search for the lowest filling of the orbitals (68 atoms, 4 k-points, spin-polarised, light settings): 3.6 min on 16 vCPUs (Intel Xeon).", "r²SCAN+U single point with independent-particle optics (68 atoms, 54 k-points, 465 bands, k·p interpolation between the k-points, spin-polarised): 12 min on 16 vCPUs (Intel Xeon).", "r²SCAN+U single point with independent-particle optics (68 atoms, 54 k-points, 1 k-point for the optics, 134 empty bands, spin-polarised): 14 min on 16 vCPUs (Intel Xeon).", "Together these used 11 vCPU-hours."]}}